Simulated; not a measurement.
{"formula": "Bi3NbO7", "space_group": "P-1", "property": "refractive index and optical absorption", "method": {"name": "r²SCAN by independent particles, moved to HSE06's gap, without excitons, local fields, phonons or spin–orbit coupling", "program": "dft", "known_error": "In our tests on 54 crystals with direct gaps over 1.2 eV, it missed the refractive index measured below the gap by 3% on average, while Abbe numbers were about a quarter too high, and absorption near the edge was often only half the measured."}, "notes": ["If p, d or f levels of Bi form a band edge, spin–orbit coupling mixes them, which can brighten a weak or forbidden transition, though not one that parity forbids.", "The onsets share the error of HSE06's gap. In our tests on 25 oxides of early transition metals to which it gave 2 to 4 eV, HSE06 missed the measured gap, mostly an edge of absorption, by 0.4 eV on average, and was usually too wide.", "Coordinates of k are in the reciprocal axes of the conventional cell.", "The remaining notes are on the crystal's structure and ground state.", "With spin–orbit coupling a gap in r²SCAN is usually too narrow, so it needn't be nearer the real one than the gap without."], "caution": "Some of these results are doubtful; see the notes after them.", "values": {"refractive_index_at_long_wavelengths": 2.39, "electronic_permittivity": 5.72, "refractive_index_at_589_nm": 2.5, "refractive_index_at_589_nm_by_polarisation": {"at 21° from c": 2.47, "at 20° from b": 2.51, "at 24° from a": 2.52}, "birefringence_at_long_wavelengths": 0.045, "birefringence_at_589_nm": 0.053, "abbe_number": 17, "onset_of_direct_absorption_at_1_per_μm_eV": 3.81, "onset_above_band_gap_eV": 0.3, "onset_of_direct_absorption_at_10_per_μm_eV": 4.07, "direct_absorption_at_589_nm_per_μm": 0, "efficiency_of_an_ideal_solar_cell_0.5_μm_thick_by_direct_absorption_percent": 0.2}, "structure": {"cell": {"a": 6.657, "b": 6.966, "c": 7.64, "alpha": 73.15, "beta": 88.9, "gamma": 75.6}, "sites": [["Bi", "2i", 0.2599, 0.4884, 0.3805], ["Bi", "2i", 0.2657, 0.5389, 0.8719], ["Bi", "2i", 0.4841, 0.0148, 0.7569], ["Nb", "1a", 0, 0, 0], ["Nb", "1b", 0, 0, 0.5], ["O", "2i", 0.0924, 0.9295, 0.7684], ["O", "2i", 0.1036, 0.6978, 0.1264], ["O", "2i", 0.0972, 0.697, 0.5278], ["O", "2i", 0.2752, 0.0392, 0.4337], ["O", "2i", 0.2753, 0.0501, 0.0331], ["O", "2i", 0.4736, 0.3819, 0.689], ["O", "2i", 0.4725, 0.3343, 0.1292]], "relaxed_in": "r²SCAN", "starting_structure": "a guess, made by putting other elements into another crystal's structure, and relaxing or resizing it with learned potentials"}, "ground_state": {"method": "r²SCAN", "program": "dft", "energy_above_hull_meV_per_atom": 0, "magnetic_order": "none"}, "notes_on_the_results": {"notes": ["Every transition is moved up by 0.77 eV, which makes the least direct gap 3.78 eV, as in HSE06. The band gap in HSE06 is 3.51 eV, and without phonons nothing is absorbed between the two.", "The transition across r²SCAN's least direct gap, at a point near k = (0.55, 0.4, 0.1), is weak: its Kane energy 2|p|²/m is 0.07 eV, as a mean over polarisations. The first transition at that point whose mean Kane energy is 1 eV or more lies 0.61 eV higher.", "The polarisations' onsets lie close together: their spread, from where one reaches 1 per μm to where all do, is 0.08 eV.", "Up to 11 eV, the mean ε₂, smoothed, has a peak of 8.6 at 6.0 eV.", "Spin–orbit coupling, which is left out, narrows the least direct gap by 0.45 eV, and may move the onsets by as much.", "The remaining notes are on the crystal's structure and ground state.", "Without spin–orbit coupling, a wide gap in r²SCAN of an oxide of Bi is typically within about 10% of the measured edge of absorption."]}, "run_times": {"this_property": ["HSE06 single point with band energies (22 atoms, 36 k-points, bands at 3 k-points): 42 s on 16 vCPUs (AMD EPYC).", "r²SCAN single point with independent-particle optics, 2 runs (22 atoms, 60 k-points): 17 s (1 k-point for the optics, 46 empty bands) and 5.0 min (79 empty bands) on 16 vCPUs (AMD EPYC).", "Together these used 95 vCPU-minutes."]}}